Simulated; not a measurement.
{"formula": "Ti2Pd2AlSb", "space_group": "I-42d", "property": "point defect", "of": {"defect": "Pd vacancy"}, "method": {"name": "HSE06 supercell at one k-point, with the atoms held where r²SCAN left them after a search in PBEsol, and corrected for its size", "program": "VASP 6.6.1, with our DFT code for the band gap and the permittivities, and pydefect 0.10.1 for the correction"}, "notes": ["Charges from +2 to −4 were calculated, in a supercell of 60 atoms whose images lie 11.4 Å apart. There, at one mean-value k-point, away from Γ, VASP relaxed 16 defect structures with PBEsol, and then, with r²SCAN, the best at each charge that the defect held. A relaxation stops, often at its first step in the second functional, once it is predicted to gain under 4 meV more in the first or 8 meV in the second, and that gain is counted. One that runs out of steps may have up to 50 meV left. The size correction (after Kumagai and Oba) uses a static permittivity of 27 to 28 by axis.", "The remaining notes are on the crystal's structure and ground state.", "In an intermetallic compound, boride, carbide or silicide of a transition metal, the gap in r²SCAN can be too wide as well as too narrow."], "caution": "Some of these results are doubtful; see the notes after them.", "values": {"host_band_gap_eV": 0.86, "stable_charges": null, "transition_levels": [{"charges": "+1/0", "above_valence_band_eV": null, "below_conduction_band_eV": null}]}, "structure": {"cell": {"a": 6.075, "c": 12.145}, "sites": [["Ti", "8c", 0, 0, 0.2448], ["Pd", "8d", 0.2383, 0.25, 0.125], ["Al", "4a", 0, 0, 0], ["Sb", "4b", 0, 0, 0.5]], "relaxed_in": "r²SCAN", "starting_structure": "a calculated one from the Open Quantum Materials Database"}, "ground_state": {"method": "r²SCAN", "program": "our DFT code", "energy_above_hull_meV_per_atom": 59, "magnetic_order": "none"}, "notes_on_the_results": {"notes": ["VASP then ran HSE06 on five of the defect's structures and on the perfect cell, with the atoms held. Those are the states that were stable in r²SCAN or might become so, and the hybrid hasn't tested any other charge. The valence-band top is the perfect cell's highest level, moved by r²SCAN's step from its k-point to the true top, and the gap of 0.9 eV is HSE06's by our DFT code. These values leave out spin–orbit coupling, which narrows the ground state's gap by 0.03 eV.", "A charge of −3 isn't counted, since its last carriers are probably the band's own, which only so small a cell holds near the defect.", "As the Fermi level rises through the gap, the defect's charge seems to go from +1 to 0, then −3. (+1/0) isn't settled, and came out 0.22 eV above the valence-band top and 0.64 eV below the conduction-band bottom. (0/−3) isn't settled: at a charge of −1, a further hole may well be held like the one before it, but this method can't show by how much. The charge of 0 may not be stable at all, since the state at a charge of −2 may lie lower.", "Counting from the valence-band top, the study from r²SCAN's energies, in the same gap, has (+1/0) at 0.20 eV.", "At a charge of 0, its 4 nearest Ti (at first 2.55 to 2.71 Å away) move about 0.15 Å inwards, its 2 nearest Al (at first 2.59 Å away) move by under 0.05 Å on average, and its 2 nearest Sb (at first 2.67 Å away) move about 0.15 Å inwards. At a charge of +1, with one unpaired electron and 52% of the atoms' spin on three Ti, its 4 nearest Ti (at first 2.55 to 2.71 Å away) move about 0.15 Å inwards, its 2 nearest Al (at first 2.59 Å away) move by under 0.05 Å on average, and its 2 nearest Sb (at first 2.67 Å away) move about 0.1 Å inwards. At a charge of −3, with one unpaired electron and 80% of the atoms' spin on four Ti, its 4 nearest Ti (at first 2.55 to 2.71 Å away) move about 0.3 Å inwards, its 2 nearest Al (at first 2.59 Å away) move by under 0.05 Å on average, and its 2 nearest Sb (at first 2.67 Å away) move about 0.15 Å inwards.", "At a charge of −3 a carrier has a wide orbital, which in so small a cell gains up to 0.12 eV too much by exchange with itself, so it may be bound that much less.", "These further numbers aren't settled. By HSE06's own states, at +2, +1, 0, −3 and −4, (0/−3) lies 0.09 eV below the conduction-band bottom. The energy of so spread an electron depends on the cell. At its one k-point, the perfect crystal's lowest empty level lies 0.23 eV above the conduction-band bottom, and the electron gains up to 0.12 eV by exchange with itself."], "on_the_method": {"known_error": "This sort of defect wasn't checked systematically, but donors' levels deeper than 0.1 eV were 0.3 eV from measured ones on average, and anion vacancies' 0.5 eV."}}, "run_times": {"this_property": ["Our DFT code, r²SCAN single point (12 atoms, 75 k-points): 6 s on 4 vCPUs (AMD EPYC).", "Our DFT code, HSE06 single point with band energies (12 atoms, 75 k-points, bands at 2 k-points): 3.9 min on 16 vCPUs (Intel Xeon).", "Our DFT code, r²SCAN single point with band energies (12 atoms, 75 k-points, bands at 4 k-points): 15 s on 4 vCPUs (Intel Xeon).", "Our DFT code, r²SCAN DFPT Γ-point phonons, permittivity and Born charges with their ground state (12 atoms, 200 k-points, further k-points of its own for the field's response): 2.5 min on 16 vCPUs (Intel Xeon).", "pydefect, finite-size charge corrections, 24 runs: 2 s each on 4 vCPUs (AMD EPYC), summing to 48 s.", "Its runs, timed or not, include those on the perfect crystal, and the semilocal search for the defect's structures."]}}